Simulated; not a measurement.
{"material": "amorphous SiO₂/largely crystalline HfO₂ with an oxide layer of 75% Al and 25% Pb", "family": "dipole layers between amorphous silica and largely crystalline hafnia", "design": {"dopant": "Pb", "codopant": "Al", "share": 75}, "added_cations_1e14_per_cm2": {"Al": 5.44, "Pb": 1.81}, "method": "Learned potentials made this structure. NEP89 quenched the two films, and PET-MAD relaxed them, and then, with every mass set to 25 u, melted the middle of the stack at 5000 K, held it at 3200 K for 4.5 ps, cooled it to 1400 K in 9 ps and then to 100 K, and relaxed it. r²SCAN at 500 eV (PAW, Γ point, dipole correction) then relaxed it for up to 12 steps, towards 0.12 eV/Å. Atoms tagged 0 stayed where the potentials put them, and those tagged 2 moved as one body. The undoped stacks' and crystalline oxides' values were calculated beforehand in the DFT code, with the same PAW files. A threshold shift is the vacuum step of a blank, which is the same stack with a layer of HfO₂, less this stack's.", "check_against_measurements": "This method missed its check: for six elements, differences between mean shifts were 0.32 V off, where 0.25 was allowed and predicting no change gives 0.44. That supports a large change's direction, and not its size. The other quantities are unchecked. Measured with Al alone, in other stacks: +40 mV for each 10¹⁴/cm² (Suarez-Segovia et al., IEEE Electron Device Letters), and +0.12 V for 0.56 nm of its oxide (Zheng et al., IEEE Transactions on Electron Devices, 2022). No measured shift was compared for Pb.", "limits": "There is no silicon channel, gate metal or fixed charge, and the layer was put at the interface by hand. The potentials have no explicit long-range electrostatics. PET-MAD's energies favour large dipoles more than r²SCAN's do, so it probably exaggerates differences between layers. The slab's free faces can set its gap. The melt's height is fixed by an assumed volume for each oxide, which the added thickness mostly repeats.", "note": "This is one small glass. Its step scatters from glass to glass by 0.6 to 1.2 V, depending on the layer, so only the mean of many is a prediction. A state's shares are as the DFT code divides it among the atoms, and another division would give other shares.", "zero_of_the_shifts": "The blank only adds HfO₂ to HfO₂, which should shift nothing, yet its vacuum step lies 0.26 ± 0.05 V from that of the stack with no layer, for an unknown cause. So the zero of these shifts is unsure by about that much, and those from the blank were mostly more negative than the measured ones. This layer's mean shift is negative from the blank and positive from the stack with no layer, so the calculation doesn't show which way it moves a threshold.", "threshold_shift_of_all_cells_V": {"mean": -0.208, "standard_error": 0.081, "cells": 128, "mean_from_the_stack_with_no_layer": 0.057}, "r2SCAN": {"vacuum_step_hafnia_less_silica_eV": -2.033, "slab_gap_eV": 3.925, "highest_filled_state_shares": {"Si": 0.03, "O": 0.95, "Hf": 0.02, "Al": 0.01, "Pb": 0.0}, "lowest_empty_state_shares": {"Si": 0.0, "O": 0.4, "Hf": 0.6, "Al": 0.0, "Pb": 0.0}, "threshold_shift_V": 0.524, "largest_force_left_eV_per_angstrom": 0.119, "dopants": {"Al": {"effective_coordination_number": 4.2, "oxygen_bond_angstrom": 1.803, "share_of_its_oxygens_on_Si": 0.5, "share_of_its_oxygens_on_Hf": 0.55}, "Pb": {"effective_coordination_number": 4.1, "oxygen_bond_angstrom": 2.461, "share_of_its_oxygens_on_Si": 0.4, "share_of_its_oxygens_on_Hf": 0.7}}, "Si_O_Si_bridges": 40, "oxygens_on_one_Si": 16, "O_O_bonds": 0}, "structure_from_the_learned_potentials": {"cell_angstrom": [10.5, 10.5, 29.0], "elements": "Si O O O O O O Si O Si O O Si O Si Si O O O O O O O Si O Si Si Si O Si O O Si O Si O O O Si Si O O O O O O Si Si O O O O O O Si Si O O O O O Si Si O O O O Si O Si O Si O Hf Hf O Hf Hf Hf O O Hf Hf O O Hf Hf O Hf O O O O O O O Hf O Hf Hf O O O Hf O O O O O O Hf O O Hf O O O Hf O O O Hf O O O Hf O Hf O O O O O O O Hf Hf O Hf Hf O O O O O O Al O Pb O Al Al Al O O O O Al O O O Pb Al", "tags": "0001010101010001011001101010100111000001011010011110001100101100101111101222212122212212112121222111122122112211111112222221122111212121122121111111111111111111111", "positions_angstrom": [[4.192, 7.309, 6.475], [10.113, 2.678, 7.151], [5.676, 0.878, 5.353], [6.134, 3.468, 10.814], [7.445, 2.252, 6.859], [4.375, 6.975, 15.457], [2.158, 2.069, 6.63], [5.67, 0.053, 16.39], [2.629, 6.923, 6.248], [3.207, 1.188, 12.57], [1.363, 6.406, 8.576], [2.141, 5.271, 11.028], [7.486, 5.762, 8.81], [6.693, 7.176, 8.697], [5.198, 10.013, 6.172], [8.311, 0.327, 10.007], [8.448, 8.192, 6.609], [7.798, 5.296, 10.302], [9.367, 5.358, 12.39], [10.499, 6.681, 6.208], [5.989, 3.708, 5.486], [3.897, 3.392, 9.807], [0.323, 7.054, 10.948], [3.377, 1.341, 7.426], [8.672, 7.902, 12.107], [1.363, 6.176, 6.948], [8.501, 9.436, 12.592], [5.959, 2.256, 6.236], [4.161, 10.083, 15.972], [1.162, 3.162, 7.312], [6.44, 9.789, 7.194], [8.571, 2.998, 11.388], [0.946, 5.828, 10.068], [9.108, 10.4, 11.354], [8.837, 1.728, 7.456], [5.156, 6.067, 6.116], [8.263, 9.516, 9.012], [6.666, 4.734, 7.856], [5.213, 7.354, 9.314], [2.889, 6.889, 14.808], [4.788, 8.552, 5.569], [2.062, 4.106, 13.552], [4.929, 5.852, 9.958], [4.737, 2.256, 7.336], [6.87, 0.898, 10.709], [1.644, 3.34, 8.867], [6.424, 5.077, 6.262], [7.049, 2.404, 11.57], [6.763, 2.228, 13.124], [4.307, 4.593, 12.182], [2.299, 0.372, 13.631], [8.926, 6.031, 8.126], [8.643, 1.626, 9.064], [3.774, 10.405, 6.842], [2.79, 5.099, 12.526], [9.022, 4.514, 11.037], [4.245, 7.67, 8.073], [7.83, 5.786, 5.761], [5.299, 8.548, 10.388], [1.404, 4.589, 6.625], [0.11, 7.231, 13.703], [9.915, 6.905, 12.293], [8.938, 6.659, 6.616], [8.978, 0.225, 6.844], [4.003, 2.236, 13.514], [2.813, 1.052, 8.923], [10.308, 4.644, 10.069], [2.622, 2.416, 9.839], [2.322, 1.95, 11.364], [4.819, 4.385, 10.659], [6.914, 9.654, 12.691], [8.029, 9.513, 7.402], [8.811, 2.184, 18.115], [9.367, 1.642, 23.22], [4.119, 9.475, 22.119], [0.62, 8.036, 23.643], [5.868, 1.64, 23.22], [0.679, 3.361, 18.156], [9.367, 6.891, 23.219], [5.643, 7.562, 17.93], [2.369, 8.358, 21.826], [7.617, 9.478, 22.122], [2.368, 6.888, 23.216], [7.578, 4.418, 19.89], [0.615, 5.595, 23.586], [0.618, 4.224, 22.117], [9.35, 5.764, 19.521], [7.613, 5.598, 23.592], [2.172, 0.62, 19.594], [0.557, 9.751, 19.935], [7.619, 2.79, 23.646], [6.97, 9.63, 16.078], [5.868, 3.11, 21.831], [2.186, 8.367, 14.889], [7.619, 8.039, 23.647], [4.117, 8.036, 23.645], [7.616, 4.228, 22.12], [4.183, 4.592, 19.911], [7.477, 8.611, 17.812], [4.17, 3.484, 18.065], [7.579, 1.584, 20.2], [2.368, 3.108, 21.825], [4.116, 2.787, 23.645], [4.024, 8.686, 18.452], [7.613, 0.348, 23.595], [9.356, 0.388, 21.635], [1.987, 5.775, 15.573], [2.344, 4.633, 18.084], [0.62, 2.786, 23.644], [2.363, 0.384, 21.634], [2.315, 5.998, 19.505], [7.448, 9.669, 19.837], [5.697, 10.216, 18.055], [6.004, 6.109, 16.151], [2.792, 2.146, 18.523], [0.374, 7.084, 19.328], [9.759, 4.807, 17.842], [0.618, 9.474, 22.118], [9.367, 8.362, 21.831], [5.863, 0.387, 21.635], [0.615, 0.345, 23.587], [4.118, 4.225, 22.118], [2.364, 5.634, 21.633], [7.741, 6.978, 19.292], [4.126, 10.041, 20.0], [5.868, 6.888, 23.219], [5.862, 5.637, 21.633], [5.838, 6.055, 19.53], [0.458, 1.748, 19.449], [5.735, 4.948, 17.813], [4.118, 0.345, 23.59], [0.831, 10.131, 15.837], [5.869, 8.361, 21.831], [5.686, 2.27, 18.817], [9.356, 5.638, 21.634], [5.489, 2.894, 14.552], [9.229, 0.596, 19.497], [9.368, 3.112, 21.831], [2.368, 1.638, 23.218], [0.701, 8.624, 17.974], [4.118, 5.594, 23.589], [9.295, 9.711, 17.919], [4.116, 7.18, 19.884], [0.634, 4.547, 20.023], [0.975, 3.13, 16.201], [7.735, 7.02, 16.49], [5.677, 9.863, 11.467], [2.995, 6.55, 13.224], [9.779, 5.68, 15.596], [9.432, 9.648, 13.953], [2.247, 4.019, 15.314], [2.559, 10.099, 15.158], [6.084, 0.544, 19.756], [3.888, 3.583, 15.999], [2.345, 9.898, 18.04], [2.464, 7.451, 18.023], [5.963, 1.576, 15.966], [7.398, 2.857, 19.018], [10.41, 7.738, 16.356], [4.284, 0.249, 11.842], [6.373, 4.654, 14.93], [9.412, 0.858, 15.638], [0.289, 8.618, 14.818]]}, "structure_after_r2SCAN": {"cell_angstrom": [10.5, 10.5, 29.0], "elements": "Si O O O O O O Si O Si O O Si O Si Si O O O O O O O Si O Si Si Si O Si O O Si O Si O O O Si Si O O O O O O Si Si O O O O O O Si Si O O O O O Si Si O O O O Si O Si O Si O Hf Hf O Hf Hf Hf O O Hf Hf O O Hf Hf O Hf O O O O O O O Hf O Hf Hf O O O Hf O O O O O O Hf O O Hf O O O Hf O O O Hf O O O Hf O Hf O O O O O O O Hf Hf O Hf Hf O O O O O O Al O Pb O Al Al Al O O O O Al O O O Pb Al", "tags": "0001010101010001011001101010100111000001011010011110001100101100101111101222212122212212112121222111122122112211111112222221122111212121122121111111111111111111111", "positions_angstrom": [[4.192, 7.309, 6.475], [10.113, 2.678, 7.151], [5.676, 0.878, 5.353], [6.085, 3.565, 10.868], [7.445, 2.252, 6.859], [4.026, 7.255, 15.264], [2.158, 2.069, 6.63], [5.319, 0.392, 16.166], [2.629, 6.923, 6.248], [2.973, 1.223, 12.469], [1.363, 6.406, 8.576], [2.133, 5.38, 10.899], [7.486, 5.762, 8.81], [6.693, 7.176, 8.697], [5.198, 10.013, 6.172], [8.214, 0.349, 9.977], [8.448, 8.192, 6.609], [7.78, 5.288, 10.293], [9.275, 5.404, 12.363], [10.499, 6.681, 6.208], [5.989, 3.708, 5.486], [3.846, 3.351, 9.95], [0.15, 7.073, 10.835], [3.377, 1.341, 7.426], [8.432, 7.917, 11.975], [1.363, 6.176, 6.948], [8.247, 9.443, 12.496], [5.959, 2.256, 6.236], [3.826, 10.276, 15.867], [1.162, 3.162, 7.312], [6.44, 9.789, 7.194], [8.509, 2.993, 11.413], [0.86, 5.849, 10.021], [8.947, 10.429, 11.352], [8.837, 1.728, 7.456], [5.156, 6.067, 6.116], [8.263, 9.516, 9.012], [6.666, 4.734, 7.856], [5.213, 7.354, 9.314], [2.551, 7.126, 14.616], [4.788, 8.552, 5.569], [1.86, 4.27, 13.365], [4.892, 5.864, 9.954], [4.737, 2.256, 7.336], [6.756, 0.965, 10.656], [1.644, 3.34, 8.867], [6.424, 5.077, 6.262], [6.966, 2.44, 11.566], [6.617, 2.312, 13.118], [4.228, 4.746, 12.232], [2.018, 0.538, 13.561], [8.926, 6.031, 8.126], [8.643, 1.626, 9.064], [3.774, 10.405, 6.842], [2.666, 5.267, 12.423], [8.982, 4.498, 11.04], [4.245, 7.67, 8.073], [7.83, 5.786, 5.761], [5.239, 8.576, 10.35], [1.404, 4.589, 6.625], [-0.091, 7.409, 13.536], [9.726, 6.974, 12.162], [8.938, 6.659, 6.616], [8.978, 0.225, 6.844], [3.806, 2.327, 13.292], [2.813, 1.052, 8.923], [10.285, 4.606, 10.089], [2.559, 2.4, 9.83], [2.06, 1.932, 11.284], [4.748, 4.436, 10.704], [6.678, 9.692, 12.619], [8.029, 9.513, 7.402], [8.38, 2.557, 17.814], [8.937, 2.074, 22.907], [3.69, 9.907, 21.806], [0.191, 8.468, 23.331], [5.438, 2.072, 22.908], [0.271, 3.738, 17.885], [8.937, 7.323, 22.906], [5.261, 7.948, 17.646], [1.939, 8.79, 21.514], [7.187, 9.91, 21.81], [1.939, 7.32, 22.903], [7.167, 4.82, 19.596], [0.185, 6.027, 23.273], [0.188, 4.656, 21.805], [8.948, 6.166, 19.22], [7.183, 6.03, 23.28], [1.771, 1.0, 19.281], [0.143, 10.147, 19.62], [7.19, 3.222, 23.333], [6.635, 10.017, 15.805], [5.439, 3.542, 21.518], [1.857, 8.599, 14.732], [7.19, 8.471, 23.334], [3.688, 8.468, 23.332], [7.187, 4.66, 21.808], [3.774, 5.006, 19.616], [7.095, 8.974, 17.568], [3.777, 3.872, 17.794], [7.183, 2.008, 19.92], [1.939, 3.54, 21.513], [3.686, 3.219, 23.332], [3.626, 9.087, 18.115], [7.184, 0.78, 23.282], [8.926, 0.821, 21.322], [1.63, 6.026, 15.342], [1.945, 5.019, 17.802], [0.191, 3.218, 23.331], [1.934, 0.816, 21.321], [1.895, 6.414, 19.188], [7.077, 10.08, 19.583], [5.393, 10.588, 17.82], [5.678, 6.424, 15.879], [2.404, 2.545, 18.279], [-0.034, 7.47, 19.038], [9.324, 5.156, 17.565], [0.189, 9.906, 21.805], [8.937, 8.794, 21.518], [5.434, 0.819, 21.322], [0.185, 0.777, 23.275], [3.688, 4.657, 21.805], [1.935, 6.066, 21.32], [7.339, 7.382, 19.018], [3.687, 10.422, 19.684], [5.439, 7.32, 22.907], [5.432, 6.069, 21.32], [5.412, 6.467, 19.233], [0.05, 2.131, 19.148], [5.364, 5.309, 17.546], [3.689, 0.777, 23.278], [0.435, 10.317, 15.683], [5.44, 8.793, 21.518], [5.272, 2.654, 18.558], [8.926, 6.07, 21.321], [5.186, 3.204, 14.289], [8.814, 1.008, 19.19], [8.938, 3.544, 21.518], [1.939, 2.071, 22.905], [0.302, 9.025, 17.671], [3.688, 6.026, 23.276], [8.88, 10.106, 17.608], [3.695, 7.586, 19.563], [0.21, 4.944, 19.723], [0.607, 3.424, 15.972], [7.367, 7.384, 16.234], [5.48, 9.937, 11.386], [2.753, 6.758, 13.047], [9.288, 5.949, 15.363], [9.1, 9.699, 13.871], [1.89, 4.289, 15.114], [2.189, 10.311, 15.102], [5.708, 0.974, 19.468], [3.554, 3.906, 15.738], [1.949, 10.318, 17.707], [2.057, 7.861, 17.717], [5.527, 1.923, 15.765], [6.985, 3.263, 18.718], [10.015, 7.956, 16.172], [4.04, 0.24, 11.771], [6.13, 4.952, 14.717], [8.891, 0.996, 15.389], [-0.015, 8.788, 14.653]]}, "run_times": ["melt and quench of 2 cells with the learned potential PET-MAD, 64 runs (163 atoms): 2,264 to 5,360 s each on 4 vCPUs (AMD EPYC, Intel Xeon).", "r²SCAN relaxation, 128 runs (163 atoms): 98 to 851 s each on 16 vCPUs (AMD EPYC, Intel Xeon).", "HSE06 single point, 4 runs (163 atoms): 408 to 839 s each on 16 vCPUs (AMD EPYC, Intel Xeon)."]}